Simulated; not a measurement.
{"title": "SiH₄(g) → SiH₃* + H*, at the two atoms of one dimer (bare Ge and bare Ge) on otherwise Cl-covered Ge(001)-2×1", "sort": "dissociative adsorption", "process": "epitaxy on Ge from the vapour, or its doping, pretreatment or contamination", "equation": "SiH₄(g) → SiH₃* + H*", "surface": "Cl-covered Ge(001)-2×1: rows of dimers, eight to a cell. Each dangling bond bears Cl, except at the reacting site. The site is the two atoms of one dimer (Ge and Ge), which are bare. What it costs to uncover a site isn't counted. In the equation, * marks a group on the surface.", "molecules": ["silane"], "series": [{"series": "dissociative adsorption, as the cover of the other sites changes (reaction: SiH₄(g) → SiH₃* + H*; crystal: Ge; face: (001)-2×1; at the two atoms of one dimer (bare Ge and bare Ge))", "what_changes": "the cover of the other sites", "here": "Cl"}, {"series": "dissociative adsorption, as the crystal changes (reaction: SiH₄(g) → SiH₃* + H*; face: (001)-2×1; cover of the other sites: Cl; site: the two atoms of one dimer)", "what_changes": "the crystal", "here": "Ge, at the two atoms of one dimer (bare Ge and bare Ge)"}, {"series": "dissociative adsorption, as the reaction changes (crystal: Ge; face: (001)-2×1; cover of the other sites: Cl; at the two atoms of one dimer (bare Ge and bare Ge))", "what_changes": "the reaction", "here": "SiH₄(g) → SiH₃* + H*"}], "method": {"slab": "The slab has 7 atomic layers, and was built at the bulk's r²SCAN+rVV10 lattice constants. Its lowest two layers are held, as is the underside's ending of H. The top's reconstruction and cover were chosen, and weren't tested against others. For this record DFT relaxed all but the 64 held atoms of the slab's 158 (Ge₁₁₂H₃₂Cl₁₄), in a periodic cell of 16.00 by 16.00 Å at 90° (2.56 nm²) that is 25 Å high.", "dft": "Plane-wave PAW DFT in our DFT code, with a cutoff of 510 eV (around which the plane waves fade out), the single k-point (0.25, 0.25), Gaussian smearing of 0.02 eV and a dipole correction. Each gas is one molecule in a box, at the same cutoff. Structures were converged on r²SCAN+rVV10's own forces, to 0.03 eV/Å unless a doubt says otherwise, by our optimiser, in which a learned potential only chooses the next point. Each energy is then a single point with a search for lower electronic states, magnetic ones included. The values in HSE06-D3(BJ), rev-vdW-DF2 and RPBE are such single points on r²SCAN+rVV10's structures, and not those methods' own minima or saddles. RPBE has no dispersion term, so can put a state that dispersion binds, as it does a large adsorbed molecule, far too high.", "search": "Paths were searched with the potential PET-MAD (PET-MAD-S 1.6, learned from r²SCAN without spin), with D3(BJ) added. From 2 choices of reacting atoms it relaxed 101 poses with the bonds half made, tried to climb from 9 of them to saddles, and drove the bonds from 10 other starts, and found 7 paths, repeats included. 2 of the lowest paths were then tried in DFT. The record gives one that runs downhill from the gas if there is one, and otherwise the lowest, preferring those without side reactions. Each saddle has a negative curvature in DFT, and was followed down on both sides. A lower path, or another reaction altogether, may exist. Any barrier between the gas and the path's start wasn't searched for in DFT.", "clusters": "A value “on a cluster” is the slab's in HSE06-D3(BJ), plus the named method's less HSE06-D3(BJ)'s on H19ClGe10Si, which is cut from each structure around the reacting atoms, with H on its 15 cut bonds. A gas is its own cluster. Those runs are our DFT code's, all-electron and scalar-relativistic, with the functionals in x2c-TZVPPall with added diffuse functions, and with no counterpoise correction. Whatever the cluster leaves out, such as most of a molecule's binding by dispersion, stays the hybrid's. As a test of the cut, the change from r²SCAN+rVV10 to HSE06-D3(BJ) in the barrier differs by 0.05 eV between cluster and slab, or 7% of that value.", "zero_point_terms": "They are harmonic, from the vibrations of 11 atoms at and around the reacting bonds, with all the others held. Each is for r²SCAN+rVV10's own states, and needn't suit a method whose value is between others. ", "warnings": "The optimiser's points go through the program's interface for dynamics, which can warn of a trajectory's energy whenever the search jumps to an unrelated structure. A real change of electronic state at a given structure shows against its single point, and is then listed as a doubt."}, "known_errors": ["This sort of step missed our check against measurements. Against 3 measured activation energies of hydrides' and HCl's sticking on Si(001) and Ge(001), with zero-point terms added and the lowest of our mechanisms for each, r²SCAN+rVV10 was off by 0.33 eV on average (98% of their mean size), and too low in each. On the same structures the error was 0.26 eV (77%) in HSE06-D3(BJ), 0.21 eV (62%) in rev-vdW-DF2, 0.19 eV (57%) in RPBE. An apparent activation energy of sticking is only a rough measure of the saddle's energy from the gas.", "In 94 random steps of this kind, a second search with two to four times the tries found a path more than 0.1 eV lower, or one with no barrier, in 6, where barriers averaged 1.0 eV. Six slower ones hadn't ended, and neither search can find a mechanism that wasn't among its routes.", "On our structures, mostly of non-metals, VASP's single points repeated 133 of r²SCAN+rVV10's barriers to 0.008 eV on average (1% of their mean size), and 159 reaction energies to 0.012 eV (1%). A finer k-mesh moved such values by under 0.01 eV on average (under 1%), and by 0.17 eV at most.", "Energies are electronic ones, extrapolated to no smearing, with no zero-point, thermal or entropy terms and no spin–orbit coupling. They hold for this slab and coverage, and the slab's size wasn't varied for this case."], "doubts": ["Some of these results are doubtful; see the notes after them."], "reacting_bonds": {"site_and_mechanism": "SiH₃ goes to a surface Ge atom and H to the other", "bonds_to_form": ["Si159–Ge12", "H160–Ge11"], "bonds_to_break": ["Si159–H160"]}, "outcome": "One saddle was found on the path.", "values": [{"quantity": "barrier", "definition": "The energy of the saddle less that of the adsorbed complex. The path itself starts 0.14 eV above the latter, and no barrier between those two was calculated.", "eV": {"r²SCAN+rVV10": 0.74, "HSE06-D3(BJ)": 0.8, "rev-vdW-DF2": 0.85, "RPBE": 0.53, "ωB97M-V on a cluster": 0.95}, "agreement": "The slab's 3 methods with dispersion span 0.11 eV, or 15% of r²SCAN+rVV10's value.", "zero_point_term_to_add_eV": {"r²SCAN+rVV10": -0.08}}, {"quantity": "saddle's energy from the gas", "definition": "The energy of the saddle less that of the reactants apart. It's negative where the saddle lies below the gas's level.", "eV": {"r²SCAN+rVV10": 0.01, "HSE06-D3(BJ)": -0.02, "rev-vdW-DF2": 0.23, "RPBE": 0.68, "ωB97M-V on a cluster": 0.19}, "agreement": "The slab's 3 methods with dispersion lie on both sides of zero, and span 0.25 eV.", "zero_point_term_to_add_eV": {"r²SCAN+rVV10": -0.01}}, {"quantity": "reverse barrier", "definition": "The energy of the saddle less that of the path's end.", "eV": {"r²SCAN+rVV10": 1.77, "HSE06-D3(BJ)": 1.82, "rev-vdW-DF2": 1.56, "RPBE": 1.54, "ωB97M-V on a cluster": 1.99}, "agreement": "The slab's 3 methods with dispersion span 0.26 eV, or 15% of r²SCAN+rVV10's value.", "zero_point_term_to_add_eV": {"r²SCAN+rVV10": -0.07}}, {"quantity": "largest rise", "definition": "Each method's own largest rise from one state to a later one, between the reactants and the products, among the states that it calculated. In r²SCAN+rVV10 it's from the adsorbed complex to the saddle.", "eV": {"r²SCAN+rVV10": 0.74, "HSE06-D3(BJ)": 0.8, "rev-vdW-DF2": 0.85, "RPBE": 0.68, "ωB97M-V on a cluster": 0.95}, "agreement": "The slab's 3 methods with dispersion span 0.11 eV, or 15% of r²SCAN+rVV10's value.", "zero_point_term_to_add_eV": {"r²SCAN+rVV10": -0.08}}, {"quantity": "adsorption energy", "definition": "The energy of the adsorbed complex less that of the reactants apart. It's negative where the gas binds, before it reacts. Only places near the reacting sites were searched.", "eV": {"r²SCAN+rVV10": -0.73, "HSE06-D3(BJ)": -0.82, "rev-vdW-DF2": -0.62, "RPBE": 0.15, "ωB97M-V on a cluster": -0.76}, "agreement": "The slab's 3 methods with dispersion agree on the sign, and span 0.20 eV, or 27% of r²SCAN+rVV10's value. RPBE, without dispersion, has the opposite sign to r²SCAN+rVV10.", "zero_point_term_to_add_eV": {"r²SCAN+rVV10": 0.06}}, {"quantity": "reaction energy", "definition": "The energy of the path's end less that of the reactants apart. It's negative where the step releases energy. The product is the minimum in which this path ends, and may not be the lowest.", "eV": {"r²SCAN+rVV10": -1.76, "HSE06-D3(BJ)": -1.84, "rev-vdW-DF2": -1.32, "RPBE": -0.86, "ωB97M-V on a cluster": -1.8}, "agreement": "The slab's 3 methods with dispersion agree on the sign, and span 0.52 eV, or 30% of r²SCAN+rVV10's value. RPBE, without dispersion, has the same sign as r²SCAN+rVV10.", "zero_point_term_to_add_eV": {"r²SCAN+rVV10": 0.05}}], "rate_constants": {"about": "log₁₀ of rates in s⁻¹ over one saddle at one site, by harmonic transition-state theory. Each takes its method's energies, and r²SCAN+rVV10's quantum vibrations of the atoms that the zero-point terms cover, with those under 50 cm⁻¹ raised to that. The spread is that of the methods with dispersion. It isn't the whole error, since tunnelling, other paths, anharmonic motion and the other atoms' entropy are left out. None is given where a barrier is too low for the theory, or from a molecule that the method binds by under 3kT. They haven't been checked against measurements, and aren't rates of growth or etching.", "tables": [{"of": "From the gas over the saddle. It's for a free site and an ideal gas at 1 Torr, and holds while adsorbed molecules mostly desorb again. None is given where they would mostly fill the site.", "rates": [{"celsius": 300, "log10_per_second": {"r²SCAN+rVV10": 2.9, "HSE06-D3(BJ)": 3.2, "rev-vdW-DF2": 1.0, "RPBE": -3.0, "ωB97M-V on a cluster": 1.3}, "spread_in_decades": 2.2}, {"celsius": 400, "log10_per_second": {"r²SCAN+rVV10": 3.0, "HSE06-D3(BJ)": 3.2, "rev-vdW-DF2": 1.3, "RPBE": -2.0, "ωB97M-V on a cluster": 1.6}, "spread_in_decades": 1.9}, {"celsius": 500, "log10_per_second": {"r²SCAN+rVV10": 3.1, "HSE06-D3(BJ)": 3.3, "rev-vdW-DF2": 1.6, "RPBE": -1.3, "ωB97M-V on a cluster": 1.9}, "spread_in_decades": 1.7}]}, {"of": "From the adsorbed complex over the saddle. The molecule can desorb instead, so this doesn't rank gases by how readily they react. ", "rates": [{"celsius": 300, "log10_per_second": {"r²SCAN+rVV10": 7.6, "HSE06-D3(BJ)": 7.1, "rev-vdW-DF2": 6.6, "RPBE": null, "ωB97M-V on a cluster": 5.7}, "spread_in_decades": 1.9}, {"celsius": 400, "log10_per_second": {"r²SCAN+rVV10": 8.5, "HSE06-D3(BJ)": 8.1, "rev-vdW-DF2": 7.7, "RPBE": null, "ωB97M-V on a cluster": 6.9}, "spread_in_decades": 1.6}, {"celsius": 500, "log10_per_second": {"r²SCAN+rVV10": 9.2, "HSE06-D3(BJ)": 8.8, "rev-vdW-DF2": 8.5, "RPBE": null, "ωB97M-V on a cluster": 7.8}, "spread_in_decades": 1.4}]}, {"of": "Backwards from the path's end over the saddle.", "rates": [{"celsius": 300, "log10_per_second": {"r²SCAN+rVV10": -1.7, "HSE06-D3(BJ)": -2.2, "rev-vdW-DF2": 0.2, "RPBE": 0.3, "ωB97M-V on a cluster": -3.6}, "spread_in_decades": 3.8}, {"celsius": 400, "log10_per_second": {"r²SCAN+rVV10": 0.5, "HSE06-D3(BJ)": 0.2, "rev-vdW-DF2": 2.2, "RPBE": 2.3, "ωB97M-V on a cluster": -1.1}, "spread_in_decades": 3.3}, {"celsius": 500, "log10_per_second": {"r²SCAN+rVV10": 2.2, "HSE06-D3(BJ)": 1.9, "rev-vdW-DF2": 3.6, "RPBE": 3.7, "ωB97M-V on a cluster": 0.8}, "spread_in_decades": 2.8}]}]}, "states": {"about": "All of these are r²SCAN+rVV10's, unless a key names another method. An atom's number is its place in the cell, and a bonded neighbour is any atom within about 1.3 times the sum of the covalent radii, which at a saddle can be a mere contact. Energies count from the surface before the step, with any arriving gas far away. An imaginary wavenumber is from DFT's curvature along a direction that the optimiser's model gave, so its size is a lower limit. Stiff vibrations are the harmonic ones above 1300 cm⁻¹, of the atoms around the reacting bonds alone. Bader's charges are left out where their basins were doubtful, and on a slab with covalent bonds between like atoms, where their signs can mislead. Löwdin's are on another scale, and are too positive by the electrons that their orbitals miss, as their mean shows. A slab's gap and edges are those of the whole thin slab at its k-points, surface states and underside included, so they aren't the material's own. Those points omit Γ, so they can overstate even the slab's gap, and serve only to compare states. Where a molecule has no bound empty level, its LUMO is a state of its box. The dipole is the whole cell's, and is positive where its positive end is on top.", "in_order": [{"state": "the surface before the step", "is": "a minimum", "bonded_neighbours_Å": {"Ge11": "Ge23 2.43, Ge27 2.44, Ge12 2.53", "Ge12": "Ge11 2.53, Ge28 2.53, Ge24 2.53"}, "loewdin_charges_e": {"Ge11": 0.26, "Ge12": 0.01, "mean of all atoms": 0.03}, "gap_eV": {"r²SCAN+rVV10": 1.1, "HSE06-D3(BJ)": 1.51}, "band_edges_from_the_vacuum_eV": {"r²SCAN+rVV10": {"highest_filled": -6.46, "lowest_empty": -5.36}, "HSE06-D3(BJ)": {"highest_filled": -6.7, "lowest_empty": -5.19}}, "dipole_e_Å": -1.9}, {"state": "the arriving gas", "is": "a molecule of SiH₄", "lengths_Å": {"Si159–H160": 1.48}, "stiff_vibrations_per_cm": [2237, 2242, 2243, 2244], "bonded_neighbours_Å": {"Si159": "H162 1.48, H161 1.48, H160 1.48, H163 1.48", "H160": "Si159 1.48"}, "loewdin_charges_e": {"Si159": 0.56, "H160": -0.08, "mean of all atoms": 0.05}, "homo_lumo_gap_eV": {"r²SCAN+rVV10": 8.81, "HSE06-D3(BJ)": 9.0}}, {"state": "the adsorbed complex", "is": "a minimum off the path, the lowest that was found with the gas whole, which may lie at another site", "energy_eV": -0.73, "lengths_Å": {"Si159–H160": 1.73, "H160–Ge11": 1.68, "Si159–Cl154": 2.48}, "stiff_vibrations_per_cm": [1585, 2237, 2286, 2298], "bonded_neighbours_Å": {"Ge11": "H160 1.68, Ge27 2.46, Ge23 2.46, Ge12 2.60", "Cl154": "Ge10 2.28, Si159 2.48", "Si159": "H161 1.47, H163 1.47, H162 1.47, H160 1.73, Cl154 2.48", "H160": "Ge11 1.68, Si159 1.73"}, "loewdin_charges_e": {"Ge11": 0.18, "Cl154": -0.12, "Si159": 0.68, "H160": -0.09, "mean of all atoms": 0.03}, "gap_eV": {"r²SCAN+rVV10": 1.69, "HSE06-D3(BJ)": 2.08}, "dipole_e_Å": -1.6, "other_bonds_since_the_reactants": "Cl154–Si159 formed"}, {"state": "the path's start", "is": "a minimum", "energy_eV": -0.58, "lengths_Å": {"Si159–Ge12": 3.79, "H160–Ge11": 1.86, "Si159–H160": 1.56}}, {"state": "the saddle", "is": "a saddle", "energy_eV": 0.01, "lengths_Å": {"Si159–Ge12": 2.8, "H160–Ge11": 1.63, "Si159–H160": 1.87}, "angles_deg": {"H160–Si159–Ge12": 79, "Si159–H160–Ge11": 120}, "imaginary_wavenumber_per_cm": 330, "stiff_vibrations_per_cm": [1685, 2186, 2228, 2268], "bonded_neighbours_Å": {"Ge11": "H160 1.63, Ge27 2.45, Ge23 2.45, Ge12 2.51", "Ge12": "Ge28 2.49, Ge24 2.49, Ge11 2.51, Si159 2.80", "Si159": "H162 1.48, H163 1.48, H161 1.49, H160 1.87, Ge12 2.80", "H160": "Ge11 1.63, Si159 1.87"}, "loewdin_charges_e": {"Ge11": 0.14, "Ge12": -0.09, "Si159": 0.64, "H160": -0.03, "mean of all atoms": 0.03}, "gap_eV": {"r²SCAN+rVV10": 1.65, "HSE06-D3(BJ)": 2.04}, "dipole_e_Å": -1.65}, {"state": "the path's end", "is": "a minimum", "energy_eV": -1.76, "lengths_Å": {"Si159–Ge12": 2.4, "H160–Ge11": 1.53, "Si159–H160": 4.07}, "stiff_vibrations_per_cm": [2092, 2227, 2253, 2264], "bonded_neighbours_Å": {"Ge11": "H160 1.53, Ge23 2.45, Ge27 2.45, Ge12 2.50", "Ge12": "Si159 2.40, Ge28 2.45, Ge24 2.46, Ge11 2.50", "Si159": "H163 1.48, H162 1.48, H161 1.48, Ge12 2.40", "H160": "Ge11 1.53"}, "loewdin_charges_e": {"Ge11": 0.13, "Ge12": -0.01, "Si159": 0.47, "H160": 0.02, "mean of all atoms": 0.03}, "gap_eV": {"r²SCAN+rVV10": 1.74, "HSE06-D3(BJ)": 2.15}, "dipole_e_Å": -1.75}]}, "structures": {"about": "Positions in Å of the reacting groups and the atoms that hold them, with the vacuum along +z. The slab is periodic in its plane, so two bonded atoms may be printed a cell apart. The minima and saddles are r²SCAN+rVV10's.", "the path's start": "Ge11 9.03 8.00 15.14; Ge12 11.51 8.00 15.83; Ge23 8.10 6.00 14.05; Ge24 11.89 6.16 14.14; Ge27 8.10 10.00 14.05; Ge28 11.89 9.84 14.14; Si159 8.55 8.01 18.20; H160 8.05 8.00 16.72; H161 7.28 8.02 18.95; H162 9.33 6.77 18.36; H163 9.35 9.24 18.35", "the saddle": "Ge11 8.91 8.00 15.17; Ge12 11.38 8.00 15.63; Ge23 8.10 5.99 14.05; Ge24 11.90 6.10 14.11; Ge27 8.10 10.01 14.05; Ge28 11.90 9.90 14.10; Si159 9.93 8.00 18.03; H160 8.55 8.00 16.76; H161 8.65 8.02 18.77; H162 10.59 6.71 18.31; H163 10.65 9.26 18.34", "the path's end": "Ge11 8.77 8.00 15.39; Ge12 11.27 8.01 15.46; Ge23 8.11 6.04 14.08; Ge24 11.89 6.06 14.10; Ge27 8.11 9.96 14.07; Ge28 11.88 9.95 14.08; Si159 12.15 8.18 17.68; H160 8.18 8.01 16.80; H161 11.03 8.65 18.54; H162 12.63 6.85 18.11; H163 13.25 9.17 17.66"}, "notes_on_the_results": {"doubts": ["In the adsorbed complex the molecule is bonded to Cl154, outside the named site. So a value that counts from or to that complex isn't this site's own."]}, "run_times": ["relaxations with the learned potential PET-MAD and D3(BJ) (158 atoms): 47 s on 8 vCPUs (AMD EPYC).", "r²SCAN+rVV10 relaxation in our DFT code, with the learned potential PET-MAD choosing the steps, 5 runs (158 to 163 atoms): 88 to 146 s each on 16 vCPUs (AMD EPYC).", "r²SCAN+rVV10 single point in our DFT code, with a search for lower electronic states, 8 runs (158 to 163 atoms): 203 to 223 s each on 16 vCPUs (AMD EPYC).", "search for the step's paths with the learned potential PET-MAD and D3(BJ) (163 atoms): 2,520 s on 16 vCPUs (AMD EPYC).", "r²SCAN+rVV10 relaxation of a molecule in our DFT code, with the learned potential PET-MAD choosing the steps (5 atoms): 19 s on 8 vCPUs (AMD EPYC).", "r²SCAN+rVV10 single point of a molecule in our DFT code, with a search for lower electronic states (5 atoms): 20 s on 8 vCPUs (AMD EPYC).", "r²SCAN+rVV10 search for saddles and their ends in our DFT code, with the learned potential PET-MAD choosing the steps (163 atoms): 1,047 s on 16 vCPUs (AMD EPYC).", "rev-vdW-DF2 single point of a molecule in our DFT code, with a search for lower electronic states (5 atoms): 10 s on 8 vCPUs (AMD EPYC).", "RPBE single point of a molecule in our DFT code, with a search for lower electronic states (5 atoms): 6 s on 8 vCPUs (AMD EPYC).", "HSE06-D3(BJ) single point of a molecule in our DFT code, with a search for lower electronic states (5 atoms): 15 s on 8 vCPUs (AMD EPYC).", "rev-vdW-DF2 single point in our DFT code, with a search for lower electronic states (158 atoms): 137 s on 16 vCPUs (AMD EPYC).", "RPBE single point in our DFT code, with a search for lower electronic states (158 atoms): 154 s on 16 vCPUs (AMD EPYC).", "HSE06-D3(BJ) single point in our DFT code, with a search for lower electronic states (158 atoms): 36 s on one H200.", "rev-vdW-DF2 single points on 3 structures in our DFT code, with a search for lower electronic states (163 atoms): 556 s on 16 vCPUs (AMD EPYC).", "RPBE single points on 3 structures in our DFT code, with a search for lower electronic states (163 atoms): 408 s on 16 vCPUs (AMD EPYC).", "HSE06-D3(BJ) single points on 3 structures in our DFT code, with a search for lower electronic states (163 atoms): 110 s on one H200.", "r²SCAN+rVV10 force constants by finite differences in our DFT code, 4 runs (158 to 163 atoms): 738 to 1,612 s each on 16 vCPUs (AMD EPYC).", "r²SCAN+rVV10 force constants by finite differences in our DFT code (5 atoms): 48 s on 8 vCPUs (AMD EPYC).", "single points of a molecule or a capped cluster in HSE06-D3(BJ), ωB97M-V, r²SCAN+rVV10, in a triple-zeta basis, in our DFT code, 4 runs (26 to 31 atoms): 17 to 20 s each on 16 vCPUs (AMD EPYC).", "single points of a molecule or a capped cluster in HSE06-D3(BJ), ωB97M-V, r²SCAN+rVV10, in a triple-zeta basis, in our DFT code (5 atoms): 3 s on 8 vCPUs (AMD EPYC)."]}